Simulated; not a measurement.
{"formula": "Pb2B2O5", "space_group": "P1", "property": "point defect", "of": {"defect": "F on O's site", "site": ["O", "1a", 0.9023, 0.4318, 0.407]}, "method": {"name": "r²SCAN supercell at one k-point, searched from several starting structures in PBEsol, corrected for its size, and set against HSE06's band edges", "program": "VASP 6.6.1, with our DFT code for the band edges and the permittivity, and pydefect 0.10.1 for the correction"}, "notes": ["Charges from +1 to −1 were calculated, in a supercell of 108 atoms whose images lie 11.7 Å apart. There, at one mean-value k-point, away from Γ, VASP relaxed 14 defect structures with PBEsol, and then, with r²SCAN, the best at each charge that the defect held. A relaxation stops, often at its first step in the second functional, once it is predicted to gain under 4 meV more in the first or 8 meV in the second, and that gain is counted. One that runs out of steps may have up to 50 meV left. The size correction (after Kumagai and Oba) uses a static permittivity of 10.8 to 16.0 by axis. Of three sites it is on the one that is lowest at a charge of +1, by 0.84 and 0.91 eV in PBEsol. Its other charges were started only there, and on another site its levels may differ. Of the 15 sites that O has, only three were calculated.", "The remaining notes are on the crystal's structure and ground state.", "The gap in r²SCAN is typically 20 to 30% too narrow, by our tests.", "With spin–orbit coupling a gap in r²SCAN is usually too narrow, so it needn't be nearer the real one than the gap without."], "caution": "Some of these results are doubtful; see the notes after them.", "structure": {"cell": {"a": 6.999, "b": 7.243, "c": 7.843, "alpha": 76.39, "beta": 76.63, "gamma": 73.66}, "sites": [["Pb", "1a", 0, 0, 0], ["Pb", "1a", 0.0168, 0.0841, 0.4871], ["Pb", "1a", 0.1926, 0.5564, 0.328], ["Pb", "1a", 0.566, 0.9541, 0.8559], ["Pb", "1a", 0.6642, 0.4707, 0.6621], ["Pb", "1a", 0.7514, 0.4872, 0.1711], ["B", "1a", 0.0431, 0.6396, 0.7983], ["B", "1a", 0.1895, 0.3099, 0.6991], ["B", "1a", 0.2023, 0.3453, 0.0069], ["B", "1a", 0.4906, 0.8596, 0.3942], ["B", "1a", 0.5234, 0.1634, 0.1583], ["B", "1a", 0.53, 0.1572, 0.4825], ["O", "1a", 0.0334, 0.2586, 0.0983], ["O", "1a", 0.0455, 0.1889, 0.7305], ["O", "1a", 0.0782, 0.5215, 0.6735], ["O", "1a", 0.117, 0.562, 0.9557], ["O", "1a", 0.305, 0.266, 0.8427], ["O", "1a", 0.3255, 0.2877, 0.5236], ["O", "1a", 0.3445, 0.3235, 0.1262], ["O", "1a", 0.4699, 0.9702, 0.2272], ["O", "1a", 0.4866, 0.6675, 0.4335], ["O", "1a", 0.5153, 0.9504, 0.5223], ["O", "1a", 0.614, 0.2102, 0.2933], ["O", "1a", 0.6627, 0.1712, 0.5965], ["O", "1a", 0.6709, 0.1463, 0.9938], ["O", "1a", 0.9023, 0.4318, 0.407], ["O", "1a", 0.9314, 0.8271, 0.7695]], "relaxed_in": "r²SCAN", "starting_structure": "a calculated one from the Materials Project"}, "values": {"host_band_gap_eV": 3.76, "stable_charges": [1, -1], "further_charges_may_be_stable": true, "transition_levels": [{"charges": "+1/-1", "above_valence_band_eV": 3.07, "below_conduction_band_eV": 0.69}], "formation_energy_with_fermi_level_at_valence_band_top_eV": {"+1": -2.1, "-1": 4.04}, "formation_energy_with_fermi_level_in_mid_gap_eV": -0.22, "growth_for_these_energies": {"favours_the_defect": "most", "chemical_potentials_from_elements_at_0_K_eV": {"F": -3.84, "O": -2.59}, "in_equilibrium_with": ["elemental Pb", "solid PbF₂ from the Materials Project", "solid Pb₃B₆O₁₁F₂ (structure by analogy)"]}}, "ground_state": {"method": "r²SCAN", "program": "our DFT code", "energy_above_hull_meV_per_atom": 0, "magnetic_order": "none"}, "notes_on_the_results": {"notes": ["Aligned by the mean electrostatic potential, HSE06's valence-band top lies 0.48 eV below r²SCAN's, and its conduction-band bottom 0.19 eV above r²SCAN's, whose gap is 3.09 eV with the supercell's settings. These values leave out spin–orbit coupling, which narrows the ground state's gap by 0.14 eV. Unless it is said below, a deep level stays put while those edges move, so its depth changes by that edge's shift.", "The level (+1/−1) takes more than one electron at once, but there the charge 0 lies 0.05 eV higher with its electron self-trapped (and its self-interaction taken out), so near that a negative U isn't shown.", "At a charge of +1, it has 4 Pb at 2.34 to 2.57 Å and 3 O at 2.79 Å, where O had 4 Pb at 2.24 to 2.39 Å and 3 O at 2.81 to 2.92 Å. At a charge of −1, it has 3 Pb at 2.50 to 2.67 Å, 1 B at 2.59 Å and 3 O at 2.90 to 3.02 Å, where O had 4 Pb at 2.24 to 2.39 Å and 1 O at 2.92 Å (of which 2 Pb are now 3.25 to 4.75 Å away), and lies 2.4 Å off the site.", "The following capture's numbers are only for information, and aren't settled, since one of its two states is never stable. At a charge of 0 the defect can capture a hole from the valence-band top, which frees 3.12 eV. The atoms then move, by 8.3 amu^½ Å in mass-weighted distance, and give 0.95 eV to phonons, so the emission peaks at 2.17 eV. Of that relaxation, 0.27 eV is the correction for the cell's size, mostly for the ions' polarisation beyond it. The motion and its forces are only those within the cell. By the forces that set off that motion, the phonons' mean energy is 39 meV, and so the Huang–Rhys factor is 24. That makes the band 0.45 eV wide at half its height in the cold, and 0.57 eV at 300 K. The two states' parabolas cross 1.2 eV up, which is the classical barrier to capture without light. Any error in HSE06's gap passes into these energies. This capture is at the level (+1/0), 3.12 eV above the valence-band top and 0.64 eV below the conduction-band bottom. That isn't among the levels above, since the state at a charge of 0 misses being stable by 0.05 eV where it comes nearest. In that state the electron traps itself. 44% of its orbital is on one Pb, with 8% on another Pb nearby. The first Pb's 2 bonds to O, of 2.22 to 2.33 Å, lengthen by between 0.05 and 0.42 Å, and its bond to F, of 2.34 Å, lengthens by 0.11 Å. The Pb moves 0.43 Å relative to those neighbours.", "With the Fermi level at the valence-band top, the formation energy is 1.02 eV at a charge of 0. By these runs that charge is never stable.", "F₂ and O₂ are taken as no richer than at 1000 K and 1 bar, and all else is at 0 K. With the Fermi level less than 2.10 eV above the valence-band top its energy is below zero, so it would form until it had pushed the Fermi level back.", "At a charge of −1 it has moved so far that it is really an interstitial beside a vacancy. Only the nearest neighbours are listed, so longer bonds may be left out. In such a compound of Pb, HSE06's gap may be too wide as well as too narrow, and the levels' depths err with it. The edges' error also passes into the formation energies of charged states, and of those with a shallow or localised carrier."], "on_the_method": {"known_error": "Twenty donors' levels were 0.15 eV from measured ones on average, but the seven deeper than 0.1 eV were 0.4 off and the worst 1.4; formation energies were 0.5 eV off for Schottky and Frenkel pairs, nearly all in halides, and a like calculation of neutral oxygen vacancies was 0.8 eV off."}}, "run_times": {"this_property": ["Our DFT code, r²SCAN single point (27 atoms, 36 k-points): 12 s on 16 vCPUs (AMD EPYC).", "Our DFT code, HSE06 single point with band energies (27 atoms, 18 k-points, bands at 4 k-points): 3.3 min on 16 vCPUs (AMD EPYC).", "Our DFT code, r²SCAN single point with band energies (27 atoms, 60 k-points, bands at 4 k-points): 17 s on 16 vCPUs (AMD EPYC).", "Our DFT code, r²SCAN DFPT Γ-point phonons, permittivity and Born charges with their ground state (27 atoms, 36 k-points, further k-points of its own for the field's response): 1.8 min on 16 vCPUs (AMD EPYC).", "pydefect, finite-size charge corrections, 16 runs: 2 to 6 s each on 4 vCPUs, summing to 44 s.", "Its runs, timed or not, include those on the perfect crystal, and any on an element, but not those behind its hull of competing phases."]}}